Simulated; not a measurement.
{"material": "amorphous Hf₀.₇B₀.₃O₁.₈₅ on GaN", "family": "amorphous insulators on GaN and silicon carbide", "design": {"channel": "GaN", "host": "Hf", "guest": "B", "share": 0.3, "nitrogen": 0}, "what": "one cell of amorphous Hf₀.₇B₀.₃O₁.₈₅", "formula": "Hf28B12O74", "method": "Quenched from the melt with the learned potential PET-MAD, which also gave the vibrations, and relaxed with its cell in r²SCAN (our DFT code). The gap with vibrations is from one snapshot, so its difference from the gap at rest is noisy. A gap is at Γ. It passes over one filled level for every 20 anions, and up to as many empty ones that are spread over fewer than ten atoms. The optical permittivity is from r²SCAN in VASP.", "check_against_measurements": {"summary": "Barriers for holes were compared with 18 photoemission values from three groups, mostly of simple oxides on GaN. A change of insulator within one group's values was 0.63 eV off, against 1.03 eV for predicting no change, but among the metal oxides alone it was hardly better than predicting no change. Barriers for electrons failed the same check (1.6 eV off, no better than no change), and oxynitrides, the interface's own dipole and the other properties are unchecked.", "properties": {"barrier for holes": {"bar": "missed, with an error in a change of 0.63 eV, where 0.5 was allowed and predicting no change gives 1.03", "least_change_taken_as_resolved": "0.65 eV"}}, "failed": {"barrier for electrons": "an error in a change of 1.63 eV, against a bar of 0.50 and 1.60 for predicting no change"}}, "known_limit": "Against 12 measured cases on GaN and SiC, ten of this method's conduction edges were within about 0.8 eV, as often high as low. MgO's was about 3 eV too low, and that of an oxide of Al and Ti 1.5 eV too high. So a change in the barrier for electrons between insulators was no better than predicting none.", "caveats": ["By our own rule, a cell is partly crystallised if its cations' strongest Bragg peak is over half a perfect crystal's. Glassy ones have 0.15 to 0.4 of it, and some lie between.", "The hybrid's gaps of these glasses can miss those of real films by about 2 eV either way. Silica's is 9.9 eV against a measured 8.9 (Afanas'ev and Stesmans, 2000), and MgO's barriers on GaN are 2.3 eV for holes and 0.1 for electrons, against a measured 1.2 and 2.8 (Supardan and colleagues, 2019)."], "quench_ps": 13.8, "partly_crystallised": false, "density_g_cm3": 7.407, "optical_permittivity_zz": 3.705, "gap_ev": {"r2scan": 4.829, "hse06": 5.925, "dielectric_dependent_pbe0": 6.875, "dielectric_dependent_pbe0_with_vibrations": 6.414}, "cations": {"B": {"anions_around": 3.083, "median_bond_angstrom": 1.375}, "Hf": {"anions_around": 6.464, "median_bond_angstrom": 2.112}}, "largest_force_left_ev_angstrom": 0.048, "structure_from_learned_potential": {"lattice_angstrom": [[11.311, 0.0, 0.0], [0.0, 11.311, 0.0], [0.0, 0.0, 11.311]], "sites_fractional": [["Hf", 0.9286, 0.9717, 0.733], ["B", 0.8788, 0.5872, 0.3773], ["B", 0.6815, 0.6569, 0.9939], ["B", 0.1992, 0.4864, 0.7407], ["Hf", 0.8053, 0.5804, 0.791], ["O", 0.6408, 0.8796, 0.265], ["O", 0.1176, 0.4471, 0.6635], ["O", 0.9668, 0.676, 0.3498], ["Hf", 0.5473, 0.1833, 0.846], ["O", 0.3356, 0.24, 0.3493], ["O", 0.906, 0.4747, 0.3474], ["O", 0.3859, 0.2618, 0.8921], ["Hf", 0.4432, 0.3625, 0.0561], ["O", 0.7688, 0.0348, 0.1311], ["O", 0.2118, 0.5512, 0.1197], ["O", 0.7524, 0.7574, 0.9641], ["O", 0.4987, 0.6725, 0.3271], ["O", 0.0909, 0.3198, 0.2489], ["O", 0.4832, 0.0943, 0.1596], ["B", 0.4249, 0.8532, 0.9741], ["O", 0.8522, 0.8325, 0.1494], ["Hf", 0.159, 0.1889, 0.1428], ["B", 0.9523, 0.7963, 0.3589], ["Hf", 0.6366, 0.1593, 0.1126], ["O", 0.9683, 0.098, 0.5914], ["O", 0.0059, 0.3717, 0.9849], ["Hf", 0.9421, 0.7604, 0.0077], ["O", 0.6902, 0.0563, 0.3814], ["O", 0.2585, 0.7681, 0.7917], ["B", 0.4957, 0.9679, 0.7952], ["O", 0.4094, 0.0552, 0.8045], ["Hf", 0.0028, 0.2122, 0.9173], ["Hf", 0.9379, 0.9945, 0.1752], ["O", 0.0345, 0.8668, 0.6055], ["O", 0.3084, 0.7147, 0.5011], ["O", 0.0407, 0.8655, 0.3071], ["O", 0.2147, 0.9572, 0.4924], ["Hf", 0.1453, 0.6793, 0.2194], ["O", 0.4956, 0.6408, 0.7501], ["Hf", 0.0501, 0.0033, 0.4494], ["O", 0.9843, 0.1512, 0.0935], ["Hf", 0.6448, 0.0581, 0.5653], ["O", 0.3026, 0.5292, 0.6901], ["Hf", 0.2431, 0.8358, 0.6245], ["Hf", 0.0794, 0.5293, 0.9985], ["O", 0.3048, 0.7696, 0.2075], ["O", 0.2144, 0.0428, 0.2106], ["O", 0.5656, 0.6829, 0.5498], ["O", 0.5921, 0.0127, 0.7352], ["Hf", 0.2261, 0.548, 0.5212], ["Hf", 0.357, 0.6192, 0.8501], ["O", 0.5668, 0.3107, 0.195], ["O", 0.1412, 0.1535, 0.449], ["O", 0.6102, 0.4461, 0.5834], ["O", 0.1994, 0.5038, 0.8605], ["O", 0.3183, 0.9294, 0.9968], ["Hf", 0.7577, 0.7688, 0.546], ["O", 0.1265, 0.7169, 0.9776], ["O", 0.1676, 0.1517, 0.9643], ["O", 0.5947, 0.2861, 0.9849], ["O", 0.8741, 0.8539, 0.4278], ["O", 0.2759, 0.1944, 0.6277], ["O", 0.1676, 0.9903, 0.7703], ["O", 0.9421, 0.6029, 0.8964], ["O", 0.3816, 0.4769, 0.4451], ["O", 0.7684, 0.2841, 0.233], ["O", 0.4296, 0.5182, 0.9823], ["O", 0.6917, 0.5614, 0.9243], ["Hf", 0.6803, 0.8784, 0.0938], ["Hf", 0.3703, 0.963, 0.1827], ["Hf", 0.1179, 0.2721, 0.5824], ["O", 0.939, 0.2813, 0.501], ["O", 0.6263, 0.8856, 0.4729], ["O", 0.6135, 0.6731, 0.0927], ["O", 0.789, 0.9255, 0.6388], ["O", 0.2885, 0.3079, 0.1253], ["O", 0.0972, 0.2383, 0.7653], ["B", 0.6633, 0.3852, 0.6725], ["Hf", 0.9302, 0.3037, 0.3187], ["Hf", 0.4496, 0.8067, 0.4454], ["Hf", 0.1666, 0.8764, 0.9138], ["O", 0.9761, 0.8508, 0.849], ["O", 0.621, 0.065, 0.9635], ["O", 0.4909, 0.8715, 0.8657], ["O", 0.956, 0.0989, 0.3228], ["O", 0.7703, 0.4297, 0.719], ["O", 0.1875, 0.5707, 0.3447], ["O", 0.4938, 0.1268, 0.5294], ["O", 0.0452, 0.9135, 0.0551], ["O", 0.9054, 0.6973, 0.6416], ["O", 0.8908, 0.1038, 0.8387], ["Hf", 0.2761, 0.3967, 0.2988], ["B", 0.0145, 0.7427, 0.6165], ["B", 0.5766, 0.6697, 0.673], ["Hf", 0.3332, 0.1093, 0.4636], ["O", 0.6924, 0.6953, 0.7055], ["O", 0.1151, 0.681, 0.5985], ["O", 0.992, 0.6298, 0.1263], ["O", 0.4978, 0.8707, 0.082], ["O", 0.6136, 0.2873, 0.7241], ["O", 0.4061, 0.9576, 0.3591], ["O", 0.7806, 0.6276, 0.4348], ["B", 0.6638, 0.3489, 0.2563], ["B", 0.6582, 0.9462, 0.3618], ["O", 0.4173, 0.4804, 0.2078], ["O", 0.4091, 0.8851, 0.6028], ["B", 0.885, 0.1858, 0.5572], ["Hf", 0.5494, 0.5255, 0.4367], ["Hf", 0.2593, 0.1521, 0.8044], ["Hf", 0.437, 0.6472, 0.1484], ["O", 0.3902, 0.7305, 0.9842], ["O", 0.1765, 0.3853, 0.4614], ["O", 0.7717, 0.1793, 0.5785], ["O", 0.6565, 0.4364, 0.3345]]}, "structure_after_r2scan": {"lattice_angstrom": [[11.337, 0.05, -0.103], [0.05, 11.186, 0.158], [-0.103, 0.158, 11.161]], "sites_fractional": [["Hf", 0.9123, 0.9675, 0.7306], ["B", 0.8766, 0.5859, 0.3737], ["B", 0.6959, 0.6593, 0.9839], ["B", 0.1974, 0.4816, 0.7485], ["Hf", 0.8208, 0.5718, 0.7823], ["O", 0.6392, 0.8968, 0.2469], ["O", 0.1112, 0.4509, 0.6707], ["O", 0.9611, 0.6758, 0.3429], ["Hf", 0.5578, 0.18, 0.8647], ["O", 0.3018, 0.2374, 0.3236], ["O", 0.9035, 0.473, 0.3456], ["O", 0.3987, 0.2613, 0.8977], ["Hf", 0.4484, 0.355, 0.0675], ["O", 0.7812, 0.0466, 0.1316], ["O", 0.1932, 0.5307, 0.1397], ["O", 0.7583, 0.7649, 0.947], ["O", 0.5074, 0.6816, 0.3282], ["O", 0.0851, 0.3262, 0.2409], ["O", 0.4582, 0.1017, 0.1496], ["B", 0.4269, 0.8477, 0.9746], ["O", 0.8524, 0.8392, 0.1385], ["Hf", 0.1752, 0.1931, 0.1553], ["B", 0.9488, 0.7961, 0.3553], ["Hf", 0.6307, 0.1456, 0.1527], ["O", 0.9543, 0.0922, 0.5927], ["O", 0.9882, 0.3707, 0.965], ["Hf", 0.9424, 0.762, 0.0038], ["O", 0.6535, 0.079, 0.3526], ["O", 0.2557, 0.753, 0.7952], ["B", 0.5021, 0.9687, 0.7992], ["O", 0.42, 0.0584, 0.8121], ["Hf", 0.007, 0.2054, 0.9194], ["Hf", 0.9453, 0.9972, 0.1729], ["O", 0.0287, 0.8747, 0.6083], ["O", 0.3185, 0.7146, 0.5158], ["O", 0.0394, 0.8653, 0.3069], ["O", 0.2134, 0.9572, 0.4899], ["Hf", 0.1424, 0.6866, 0.2076], ["O", 0.4987, 0.6371, 0.749], ["Hf", 0.0443, 0.0013, 0.4532], ["O", 0.0001, 0.155, 0.0988], ["Hf", 0.6276, 0.0609, 0.5626], ["O", 0.304, 0.5132, 0.6968], ["Hf", 0.2519, 0.8452, 0.6348], ["Hf", 0.072, 0.5188, 0.0014], ["O", 0.3073, 0.7649, 0.2039], ["O", 0.206, 0.0292, 0.2138], ["O", 0.569, 0.6865, 0.5491], ["O", 0.599, 0.0177, 0.7415], ["Hf", 0.226, 0.5533, 0.5254], ["Hf", 0.3639, 0.6062, 0.8516], ["O", 0.5593, 0.3024, 0.222], ["O", 0.1296, 0.1564, 0.4534], ["O", 0.607, 0.4415, 0.5875], ["O", 0.1993, 0.4997, 0.8696], ["O", 0.3213, 0.9258, 0.9919], ["Hf", 0.754, 0.7677, 0.539], ["O", 0.1366, 0.7109, 0.0006], ["O", 0.1781, 0.1526, 0.9685], ["O", 0.6046, 0.2702, 0.0107], ["O", 0.8723, 0.8553, 0.4241], ["O", 0.2742, 0.1985, 0.6252], ["O", 0.198, 0.9824, 0.7651], ["O", 0.9564, 0.6094, 0.8865], ["O", 0.3778, 0.4785, 0.4442], ["O", 0.7642, 0.2866, 0.2409], ["O", 0.4468, 0.51, 0.9827], ["O", 0.7138, 0.56, 0.9216], ["Hf", 0.6818, 0.8891, 0.0727], ["Hf", 0.3635, 0.9574, 0.1794], ["Hf", 0.1142, 0.2779, 0.5846], ["O", 0.9333, 0.2823, 0.5048], ["O", 0.6258, 0.8978, 0.4591], ["O", 0.629, 0.6746, 0.083], ["O", 0.7742, 0.9203, 0.6372], ["O", 0.2837, 0.3247, 0.1117], ["O", 0.0986, 0.2297, 0.7649], ["B", 0.6681, 0.3795, 0.6762], ["Hf", 0.9305, 0.3012, 0.318], ["Hf", 0.4483, 0.8091, 0.448], ["Hf", 0.1705, 0.8676, 0.9134], ["O", 0.9914, 0.8499, 0.8418], ["O", 0.6205, 0.0427, 0.9869], ["O", 0.4974, 0.8673, 0.8678], ["O", 0.9474, 0.0994, 0.3268], ["O", 0.7793, 0.4205, 0.713], ["O", 0.1881, 0.5903, 0.35], ["O", 0.4814, 0.1373, 0.5226], ["O", 0.0491, 0.9104, 0.0513], ["O", 0.9076, 0.6994, 0.639], ["O", 0.8917, 0.0957, 0.8442], ["Hf", 0.2624, 0.4194, 0.289], ["B", 0.0155, 0.7487, 0.6167], ["B", 0.5817, 0.6646, 0.6739], ["Hf", 0.3196, 0.1145, 0.4551], ["O", 0.6985, 0.6842, 0.7035], ["O", 0.1174, 0.6909, 0.5963], ["O", 0.9815, 0.6258, 0.1207], ["O", 0.4963, 0.8594, 0.0866], ["O", 0.6219, 0.2819, 0.7357], ["O", 0.4029, 0.961, 0.3581], ["O", 0.7808, 0.6265, 0.4338], ["B", 0.6614, 0.3507, 0.2672], ["B", 0.6433, 0.9607, 0.3449], ["O", 0.4189, 0.4885, 0.2103], ["O", 0.4174, 0.8933, 0.6073], ["B", 0.8758, 0.1845, 0.5538], ["Hf", 0.5449, 0.5248, 0.4376], ["Hf", 0.2681, 0.1527, 0.8082], ["Hf", 0.4567, 0.6547, 0.1477], ["O", 0.3918, 0.7235, 0.9823], ["O", 0.1708, 0.3939, 0.4602], ["O", 0.76, 0.1761, 0.5627], ["O", 0.6569, 0.4478, 0.3331]]}, "run_times": ["r²SCAN and HSE06 on the channel's crystal in our DFT code (4 atoms): 11 s on 16 vCPUs (Intel Xeon).", "melt, quench and vibrations of the glass with PET-MAD, 6 runs (114 atoms): 2,538 to 2,713 s each on 4 vCPUs (AMD EPYC).", "r²SCAN relaxation of the glass in our DFT code, 6 runs (114 atoms): 170 to 969 s each on 16 vCPUs (AMD EPYC, Intel Xeon).", "levels of the glass in our DFT code, once with HSE06 and twice with dielectric-dependent PBE0, 6 runs (114 atoms): 505 to 909 s each on 16 vCPUs (AMD EPYC, Intel Xeon).", "melt and quench of the insulator on the channel with PET-MAD, 10 runs (291 atoms): 1,188 to 1,873 s each on 16 vCPUs (AMD EPYC).", "r²SCAN relaxation of the stack in our DFT code, 10 runs (381 atoms): 717 to 1,431 s each on 16 vCPUs (Intel Xeon)."]}